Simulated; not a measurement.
{"formula": "Y6VBi2", "space_group": "P-62m", "property": "magnetic ordering temperature, exchange couplings and magnons", "method": {"name": "r²SCAN linear response, with a classical Monte Carlo", "program": "The DFT code and UppASD 6.0.2"}, "notes": ["The spins are turned slightly, with all the electrons free to relax, and the energy is mapped on E = −Σ J e·e over pairs of unit vectors, so a positive J favours parallel spins.", "The Curie–Weiss temperature is much rougher than an ordering temperature, and can have the wrong sign where couplings compete.", "A coupling's neighbours are the number of such pairs that an atom of its first site has, on average.", "An element's sites are numbered as they come in the structure.", "The values leave out spin–orbit coupling.", "The remaining notes are on the crystal's structure and ground state.", "r²SCAN+rVV10 can give a metal moments that are too large, or that the real one lacks, and can choose the wrong order."], "caution": "Some of these results are doubtful; see the notes after them.", "values": {"curie_temperature_K": 665, "mean_field_temperature_K": 882, "curie_weiss_temperature_K": 882, "model_keeps_the_order": true, "magnon_bandwidth_meV": 261, "mean_spins_by_hirshfeld_partitioning_μB": {"V": 2.74}, "chief_couplings": [{"pair": "V–V", "distance_Å": 4.31, "neighbours": 2, "J_meV": 54.2}, {"pair": "V–V", "distance_Å": 8.37, "neighbours": 6, "J_meV": 13.2}, {"pair": "V–V", "distance_Å": 8.62, "neighbours": 2, "J_meV": -8.2}, {"pair": "V–V", "distance_Å": 9.42, "neighbours": 12, "J_meV": 4.7}]}, "structure": {"cell": {"a": 8.372, "c": 4.311}, "sites": [["Y", "3f", 0.4028, 0, 0], ["Y", "3g", 0.7565, 0, 0.5], ["V", "1a", 0, 0, 0], ["Bi", "2d", "1/3", "2/3", 0.5]], "relaxed_in": "r²SCAN+rVV10", "starting_structure": "a calculated one from the Alexandria database"}, "ground_state": {"method": "r²SCAN+rVV10", "program": "dft", "energy_above_hull_meV_per_atom": 15, "magnetic_order": "ferrimagnetic"}, "notes_on_the_results": {"notes": ["In this calculation it is a metal. The moments on Y1 (0.50 μB), Y2 (0.27 μB) and Bi (0.14 μB) count as induced, and not as spins. Induced moments are by Hirshfeld's partitioning. The spins of V are given the atoms' own moments, by Hirshfeld's partitioning, since the DFT code's figure for the moment that turns with each is much smaller, or of the other sign. The magnons depend on that choice, and are rough.", "All of one atom's couplings add up to: V +228 meV. The model fades them out between 12 and 24 Å, and each sum is of the faded ones, though the chief couplings are given whole.", "In the model this order is stable against every small turn, so no spiral, canting or other order lies lower.", "The magnons are from linear spin-wave theory without anisotropy, and the stiffness D of ħω = Dq² is 23200 meV Å², the geometric mean of three principal values that run from 11000 to 34000. That is an exchange stiffness A of 5.4 pJ/m. The stiffness is for the crystal's own net moment, which is 0.06 times the sum of the model's spins. With the two so far apart, neither stiffness is given as a value. The higher magnons would be broadened by the electrons' spin flips.", "The response is on a k-mesh of 432 points, with a smearing of 0.1 eV.", "A metal's distant couplings converge slowly. In our test on 142 metals of up to 16 atoms, by the force theorem, a k-mesh 1.5 times as fine, with the couplings faded out by 36 Å, changed the mean-field temperature by a median 1%. It changed those stiffnesses and magnon speeds that we would give as values by a median 3%, and one in ten by over 14%, and it reversed the order's stability against small turns in 9 of the metals."]}, "run_times": {"this_property": ["r²SCAN single point (9 atoms, 112 k-points, spin-polarised, light settings): 16 s on 4 vCPUs (AMD EPYC).", "r²SCAN single point with exchange couplings (9 atoms, 432 k-points, spin-polarised): 4.7 min on 16 vCPUs (Intel Xeon).", "UppASD, classical Heisenberg Monte Carlo temperature scan with the model's ground state and spin waves (1 spin and 116 couplings per cell, supercells of some thousands of spins): 2.5 min on 2 vCPUs (AMD EPYC).", "Together these used 81 vCPU-minutes."]}}